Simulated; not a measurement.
{"formula": "NH4CsF2", "space_group": "Pnma", "property": "point defect", "of": {"defect": "N vacancy"}, "method": {"name": "r²SCAN supercell at one k-point, searched from several starting structures in PBEsol, corrected for its size, and set against HSE06's band edges", "program": "VASP 6.6.1, with our DFT code for the band edges and the permittivity, and pydefect 0.10.1 for the correction", "known_error": "Seven anion vacancies' levels were 0.6 eV from measured ones on average; formation energies were 0.5 eV off for Schottky and Frenkel pairs, nearly all in halides, and a like calculation of neutral oxygen vacancies was 0.8 eV off."}, "notes": ["Charges from +3 to +1 were calculated, in a supercell of 128 atoms whose images lie 11.0 Å apart. There, at one mean-value k-point, away from Γ, VASP relaxed nine defect structures with PBEsol, and then, with r²SCAN, the best at each charge that the defect held. A relaxation stops, often at its first step in the second functional, once it is predicted to gain under 4 meV more in the first or 8 meV in the second, and that gain is counted. One that runs out of steps may have up to 50 meV left. The size correction (after Kumagai and Oba) uses a static permittivity of 6.5 to 9.2 by axis.", "The remaining notes are on the crystal's structure and ground state.", "The gap in r²SCAN is typically 20 to 30% too narrow, by our tests."], "caution": "Some of these results are doubtful; see the notes after them.", "values": {"host_band_gap_eV": 7.72, "stable_charges": null, "transition_levels": [{"charges": "+3/+2", "above_valence_band_eV": null, "below_conduction_band_eV": null}, {"charges": "+2/+1", "above_valence_band_eV": null, "below_conduction_band_eV": null}, {"charges": "+1/0", "above_valence_band_eV": null, "below_conduction_band_eV": null}], "formation_energy_with_fermi_level_at_valence_band_top_eV": {"+3": -9.26, "+2": null, "+1": -1.74, "0": null}, "formation_energy_with_fermi_level_in_mid_gap_eV": null, "growth_for_these_energies": {"chemical_potentials_from_elements_at_0_K_eV": {"N": -1.03}, "in_equilibrium_with": ["N₂ gas at 1000 K and 1 bar", "solid CsHF₂ from the Materials Project"]}, "unpaired_electrons": {"+3": 0, "+2": 1, "+1": 0}}, "structure": {"cell": {"a": 7.189, "b": 4.139, "c": 13.622}, "sites": [["Cs", "4c", 0.1084, 0.25, 0.1444], ["N", "4c", 0.3574, 0.25, 0.8934], ["H", "4c", 0.2658, 0.25, 0.8331], ["H", "4c", 0.4895, 0.25, 0.8639], ["H", "8d", 0.1698, 0.545, 0.4361], ["F", "4c", 0.1365, 0.25, 0.7398], ["F", "4c", 0.2593, 0.25, 0.4984]], "relaxed_in": "r²SCAN", "starting_structure": "a calculated one from the Materials Project"}, "ground_state": {"method": "r²SCAN", "program": "our DFT code", "energy_above_hull_meV_per_atom": 0, "magnetic_order": "none"}, "notes_on_the_results": {"notes": ["Aligned by the mean electrostatic potential, HSE06's valence-band top lies 0.97 eV below r²SCAN's, and its conduction-band bottom 0.28 eV above r²SCAN's, whose gap is 6.46 eV with the supercell's settings. Unless it is said below, a deep level stays put while those edges move, so its depth changes by that edge's shift.", "The charges' crossing (+3/+1) lies 3.76 eV above the valence-band top. The level (+1/0) isn't settled: at a charge of 0, its electron might trap itself in so polar a crystal, and no distortion that would trap it was calculated. It isn't known whether the defect can turn negative.", "At a charge of +3, one F atom nearby moves 1.8 Å towards the site, and then has 1 H at 1.08 Å, while one other F atom moves 1.3 Å towards the site. At a charge of +1, one H atom nearby moves 1.1 Å, into the empty site, and then has 3 H at 1.11 to 1.29 Å, while one other H atom moves 0.8 Å away from the site. At a charge of +2 the defect has the localised electron. 29% of its orbital is on one F, with 28% on another F and 36% in all on two H nearby. The first F's bond to H, of 1.08 Å, lengthens by 0.07 Å, and its bond to Cs, of 3.83 Å, lengthens by 0.88 Å. The angle between those two bonds closes from 63° to 48°. Of the atoms that hold it, two H close from 1.92 to 1.17 Å. Two other bonds of 0.96 to 1.06 Å, each between one F and one H, lengthen by between 0.15 and 0.28 Å.", "By these energies the crystal can't form from F₂, H₂ and N₂ at 1000 K and 1 bar (−1.09 eV for F, −0.71 eV for H and −1.03 eV for N), so the growth that needs the least of those gases is taken, whether or not it is the best.", "The following capture's numbers are only for information, and aren't settled, since the energy of one of its two charges isn't. At a charge of +2 the defect can capture a hole from the valence-band top, which frees 3.30 eV. The atoms then move, by 6.7 amu^½ Å in mass-weighted distance, and give 3.74 eV to phonons, which is more than that, so it gives off no light. Of that relaxation, 0.48 eV is the correction for the cell's size, mostly for the ions' polarisation beyond it. The motion and its forces are only those within the cell. By the forces that set off that motion, the phonons' mean energy is 221 meV, and so the Huang–Rhys factor is 17. The two states' parabolas cross 0.01 eV up, which is the classical barrier to capture without light. Any error in HSE06's gap passes into these energies.", "These further numbers aren't settled. With a calculated band mass of 0.51 free-electron masses, a hydrogen-like model would bind the electron at a charge of 0 by roughly 0.12 eV.", "At a charge of +2 the electron is loosely trapped. In our tests such ones came out up to 1.1 eV deeper than in HSE06, so that charge's energy and levels aren't settled. That charge may be the lowest in mid-gap, so the energy there isn't settled. A separate search, for the crystal's doping limits, found this defect lower, with a formation energy at the valence-band top of 6.65 eV at a charge of −1. So which charges are stable isn't settled, nor is any level or energy that this undercuts.", "These numbers aren't settled, and are only for information. The charges that came out stable are +3, +2, +1 and 0. With the Fermi level at the valence-band top, the formation energy came out at −5.96 eV at a charge of +2 and 5.86 eV or less at 0. A bound isn't a run's energy, but that of the next charge with a weakly bound carrier added. A localised carrier's energy is from an orbital of the distorted cell without it, and moves with its band edge from r²SCAN to HSE06. Counted from the valence-band top, the runs put the level (+3/+2) at 3.30 eV and the level (+2/+1) at 4.22 eV. In mid-gap the formation energy came out at 1.76 eV.", "With the Fermi level less than 3.09 eV above the valence-band top its energy is below zero, so it would form until it had pushed the Fermi level back.", "The size correction reaches 1.9 eV, so the energy at a charge of +3 is less sure. At a charge of +1 it has in effect become H on N's site beside a vacancy of H. No barrier to that change was calculated, so a plain vacancy may persist, with other levels. Only the nearest neighbours are listed, so longer bonds may be left out. HSE06 often makes so wide a gap too narrow, by a few tenths of an eV or, in the widest, by over 2 eV, so levels may lie further from one edge or both than is given, and one just inside the true gap may be missed. The edges' error also passes into the formation energies of charged states, and of those with a shallow or localised carrier."]}, "run_times": {"this_property": ["Our DFT code, r²SCAN single point (32 atoms, 24 k-points): 13 s on 4 vCPUs (AMD EPYC).", "Our DFT code, r²SCAN single point (32 atoms, 96 k-points): 8 s on 16 vCPUs (AMD EPYC).", "Our DFT code, HSE06 single point with band energies (32 atoms, 18 k-points, bands at 1 k-point): 39 s on 16 vCPUs (AMD EPYC).", "Our DFT code, r²SCAN single point with band energies (32 atoms, 48 k-points, bands at 4 k-points): 22 s on 4 vCPUs (AMD EPYC).", "Our DFT code, r²SCAN DFPT Γ-point phonons, permittivity and Born charges with their ground state (32 atoms, 24 k-points, further k-points of its own for the field's response): 57 s on 16 vCPUs (AMD EPYC).", "pydefect, finite-size charge corrections, 22 runs: 2 to 11 s each on 4 vCPUs (AMD EPYC), summing to 81 s.", "Its runs, timed or not, include those on the perfect crystal, and any on an element, but not those behind its hull of competing phases."]}}